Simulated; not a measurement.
{"formula": "Mg3Mn2O8", "space_group": "Cmce", "property": "lattice thermal conductivity", "of": {"temperature_K": 600}, "method": {"name": "the phonons' Boltzmann equation with three-phonon, four-phonon and isotope scattering but none by spins, and wave-like tunnelling between branches, on forces from r²SCAN+U", "program": "The DFT code, phono3py 4.13 and FourPhonon 1.3, with our own scripts for the force constants", "known_error": "In our test of r²SCAN near 300 K on 44 crystals that are bonded in three dimensions, it lay typically 13% above single crystals' measured values and 50% above polycrystals', and one in ten was off by a factor of 2. None of those was a metal or a magnet, or held hydrogen."}, "notes": ["The crystal is taken as perfectly ordered, and any mixing of its elements on one kind of site, as in a solid solution, would usually lower the conductivity, and greatly if their masses differ widely.", "The conductivity is a mean over directions, for the perfect lattice as it is at 0 K, whether or not that survives to this temperature.", "The force constants were fitted to the forces in 28 randomly displaced supercells, with Born charges found by perturbation theory with PBEsol+U, on the crystal as relaxed in that, with a U of 3.9 eV on Mn.", "The forces are those of the antiferromagnetic state that was calculated, at 0 K. Heat that the spins carry is left out, and so is their scattering of phonons. That scattering would lower the lattice's part, above all where the spins are disordered. In our test at 300 K, MnF₂, MnO and MnTe, and NiO and Fe₂O₃ with a U, came out at 0.7 to 1.4 times their measured conductivities, but Cr₂O₃ at 3.4 times.", "The strongest bonds set the cubic forces' share, which says little of a loosely held atom.", "The carriers' medians are weighted by the heat that each mode carries, and that of the free path needn't be the product of the other two. These medians follow whichever modes still carry the heat, so more scattering can raise them.", "Branches are counted from the lowest at each wavevector.", "The phonons' mesh has 210 wavevectors, and a listed mode's share of the heat is that of all its equivalent wavevectors together. The modes nearest Γ also stand for the longer waves that the mesh misses, so their shares, and those of the lowest frequencies, depend on the mesh.", "Tunnelling between branches is in the conductivity, and is left out of the shares of the heat and of the medians.", "An element's sites are numbered in the order in which the structure lists them.", "The heat capacity and the diffusivity too are the vibrations' alone.", "Wavevectors q are in the reciprocal axes of the conventional cell.", "The remaining notes are on the crystal's structure and ground state.", "In our tests on oxides, the gap in r²SCAN with a U missed measured ones by 0.5 eV on average, and was about as often too wide as too narrow.", "r²SCAN+U can choose the wrong magnetic order, or give one to a crystal that really has none."], "structure": {"cell": {"a": 6.03, "b": 11.301, "c": 8.221}, "sites": [["Mg", "4a", 0, 0, 0], ["Mg", "8e", 0.25, 0.1367, 0.25], ["Mn", "8f", 0, 0.12, 0.6202], ["O", "8f", 0, 0.0039, 0.2472], ["O", "8f", 0, 0.2467, 0.7281], ["O", "16g", 0.2278, 0.1187, 0.5029]], "relaxed_in": "r²SCAN+U (U = 1.7 eV on Mn)", "starting_structure": "a guess, made by putting other elements into another crystal's structure, and relaxing or resizing it with learned potentials"}, "values": {"conductivity_W_per_m_K": 4.5, "conductivity_by_axis_W_per_m_K": {"a": 4.5, "b": 4.0, "c": 4.9}, "isotopically_pure_conductivity_W_per_m_K": 4.5, "conductivity_in_100_nm_grains_W_per_m_K": 3.6, "conductivity_by_axis_within_one_100_nm_grain_W_per_m_K": {"a": 3.8, "b": 3.1, "c": 3.8}, "frequency_below_which_heat_is_carried_in_100_nm_grains_cm-1": {"50%": 94, "90%": 257}, "percent_of_heat_by_the_lowest_three_branches_in_100_nm_grains": 68, "lattice_thermal_diffusivity_mm2_per_s": 1.3, "isochoric_heat_capacity_MJ_per_m3_K": 3.5, "heat_carriers": {"median_free_path_nm": 17, "median_speed_km_per_s": 3.9, "median_lifetime_ps": 4.1, "percent_of_heat_capacity_that_carries_half_the_heat": 0.58}, "frequency_below_which_heat_is_carried_cm-1": {"50%": 84, "90%": 213}, "percent_of_heat_by_frequency_cm-1": {"0 to 50": 18, "50 to 100": 45, "100 to 150": 21, "150 to 200": 5, "200 to 250": 3, "250 to 300": 2, "300 to 350": 2, "over 350": 4}, "percent_of_heat_by_branch": {"1": 26, "2": 26, "3": 23, "4": 5, "5": 4, "6": 0, "7 to 78": 16}, "modes_that_carry_the_most_heat": [{"branch": 3, "at": "q = (0, 1/3, 0)", "equivalent_wavevectors": 2, "frequency_cm-1": 76, "speed_km_per_s": 7.2, "lifetime_ps": 8.7, "percent_of_heat": 3.8}, {"branch": 1, "at": "q = (0, 0, 1/5)", "equivalent_wavevectors": 2, "frequency_cm-1": 32, "speed_km_per_s": 3.9, "lifetime_ps": 37, "percent_of_heat": 3.7}, {"branch": 3, "at": "q = (0, 1/3, 1/5)", "equivalent_wavevectors": 4, "frequency_cm-1": 93, "speed_km_per_s": 6.6, "lifetime_ps": 6.3, "percent_of_heat": 3.6}, {"branch": 2, "at": "q = (0, 0, 1/5)", "equivalent_wavevectors": 2, "frequency_cm-1": 38, "speed_km_per_s": 4.6, "lifetime_ps": 24, "percent_of_heat": 3.3}, {"branch": 2, "at": "q = (1/7, 0, 0)", "equivalent_wavevectors": 2, "frequency_cm-1": 37, "speed_km_per_s": 4.6, "lifetime_ps": 25, "percent_of_heat": 3.3}, {"branch": 1, "at": "q = (0, 1/3, 0)", "equivalent_wavevectors": 2, "frequency_cm-1": 38, "speed_km_per_s": 3.7, "lifetime_ps": 28, "percent_of_heat": 3.2}, {"branch": 2, "at": "q = (1/7, 1/3, 1/5)", "equivalent_wavevectors": 8, "frequency_cm-1": 65, "speed_km_per_s": 4.1, "lifetime_ps": 8.3, "percent_of_heat": 3.2}, {"branch": 3, "at": "q = (1/7, 0, 1/5)", "equivalent_wavevectors": 4, "frequency_cm-1": 86, "speed_km_per_s": 7.2, "lifetime_ps": 5.0, "percent_of_heat": 2.9}], "heat_capacity_weighted_anharmonic_linewidth_percent_of_frequency": 3.8, "cubic_forces_at_classical_thermal_displacements_percent_of_harmonic": 23, "four_phonon_percent_of_heat_carrying_phonons_scattering": 7, "tunnelling_percent_of_conductivity": 19}, "ground_state": {"method": "r²SCAN+U", "program": "dft", "energy_above_hull_meV_per_atom": 205, "magnetic_order": "antiferromagnetic"}, "notes_on_the_results": {"notes": ["The conductivity would be 7% higher without four-phonon scattering, and unchanged in the relaxation-time approximation.", "Our own correction for the longest sound waves, which phono3py's mesh samples poorly, gives 15% of the conductivity.", "The grains' walls are taken to scatter every phonon. The conductivity in grains includes 0.84 W/(m K) of tunnelling, which was calculated again with the walls' scattering added to the modes' widths. The values by axis within one grain include tunnelling.", "Tunnelling isn't calculated again for the mean values without four-phonon scattering and with one isotope of each element, but is held at 0.84 W/(m K).", "By the fitted force constants, the lowest optical mode at Γ is 133 cm⁻¹, moving the atoms mostly along b, with 40% of its kinetic energy on Mn, 33% on O (20% on O2 and 12% on O1) and 27% on Mg (27% on Mg2); and the lowest mode of the waves that double the cell, at q = (0, 0, 1/2), is 78 cm⁻¹, moving the atoms mostly along b, with 40% of its kinetic energy on O (19% on O3 and 11% on O2), 34% on Mn and 26% on Mg (17% on Mg2). A mode can be low because its atoms are heavy, so these shares needn't show which atom is held most loosely.", "A separate calculation of its harmonic spectrum, by frozen waves, found no imaginary mode at its own wavevectors."]}, "run_times": {"this_property": ["Drawing of randomly displaced supercells: 5 s on 4 vCPUs (AMD EPYC).", "r²SCAN+U single point, 32 runs (spin-polarised): from 84 s (208 atoms, 3 k-points) to 5.3 min (260 atoms, 6 k-points) on 16 vCPUs, summing to 88 min.", "PBEsol+U single point, 2 runs (52 atoms, 16 k-points, spin-polarised): 28 to 37 s each on 4 vCPUs (Intel Xeon).", "PBEsol+U single point (52 atoms, 72 k-points, spin-polarised): 22 s on 16 vCPUs (AMD EPYC).", "PBEsol+U search for the lowest filling of the orbitals (52 atoms, 8 k-points, spin-polarised, light settings): 49 s on 4 vCPUs (Intel Xeon).", "PBEsol+U relaxation (52 atoms, 16 k-points, spin-polarised, 5 steps): 17 s on 16 vCPUs (AMD EPYC).", "PBEsol+U single point with band energies, 2 runs (52 atoms, 72 k-points, spin-polarised): 33 s (bands at 4 k-points) and 37 s (bands at 42 k-points) on 16 vCPUs.", "PBEsol+U DFPT permittivity and Born charges with their ground state (52 atoms, 54 k-points, further k-points of its own for the field's response, spin-polarised): 1.8 min on 16 vCPUs (AMD EPYC).", "phono3py and FourPhonon, phonon Boltzmann transport with three-phonon scattering and randomly sampled four-phonon processes, after a fit of force constants to given forces (26 atoms, 210 three-phonon q-points): 4.9 min on 16 vCPUs (AMD EPYC).", "Together these used 26 vCPU-hours."]}}